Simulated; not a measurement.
{"formula": "ZnMnCl4", "space_group": "P2/m", "property": "magnetocrystalline anisotropy and orbital moments", "method": {"name": "r²SCAN with spin–orbit coupling, in the projected form, by second variation", "program": "dft", "known_error": "On insulators with first-row d³ or high-spin d⁵ ions in our tests, it missed the measured anisotropy by up to 0.35 meV per magnetic atom. On eight of those in the DFT code, second variation missed by up to 0.13 meV, which was half of that crystal's measured value, and gave the wrong sign for one with a tiny anisotropy. r²SCAN has no unique form for spins that can tilt. On 60 random magnets with small cells, in the DFT code but with older PAW data and coarser k-meshes, the spin–orbit part in its multicollinear form, which we trust less, differed from the projected form's by a median of 21%, and had the other sign for 6. In the projected form, second variation came within 10% of self-consistent runs for 56 of the 58 of those that had both."}, "notes": ["These values belong to the calculated collinear order, which may well not be the real one, and another order would have others.", "The anisotropy is for 0 K, and includes the dipolar energy. We haven't tested the orbital moments against measurements.", "An element's sites are numbered as they come in the structure.", "The remaining notes are on the crystal's structure and ground state.", "In our tests on five chlorides and bromides, the gap in r²SCAN with a U was up to 1.5 eV too narrow.", "r²SCAN+U+rVV10 can choose the wrong magnetic order, or give one to a crystal that really has none."], "caution": "Some of these results are doubtful; see the notes after them.", "values": {"anisotropy_constant_MJ_per_m3": 0.052, "anisotropy_energy_meV_per_magnetic_atom": 0.043, "easy_axis": "b", "hard_axis": "[1 0 0.42]", "direction_is_clear_of_the_known_error": false, "orbital_moments_μB": {"spins along b": {"Mn": 0.004}, "spins along [−0.09 0 1]": {"Mn": 0.005}}}, "structure": {"cell": {"a": 6.266, "b": 3.609, "c": 6.173, "beta": 109.65}, "sites": [["Zn", "1a", 0, 0, 0], ["Mn", "1e", 0.5, 0.5, 0], ["Cl", "2m", 0.2454, 0, 0.7619], ["Cl", "2n", 0.2369, 0.5, 0.2355]], "relaxed_in": "r²SCAN+U+rVV10 (U = 1.7 eV on Mn)", "starting_structure": "a calculated one from the Open Quantum Materials Database"}, "ground_state": {"method": "r²SCAN+U+rVV10", "program": "dft", "energy_above_hull_meV_per_atom": 13, "magnetic_order": "antiferromagnetic"}, "notes_on_the_results": {"notes": ["In the calculated order, spins are parallel out to 6.17 Å, and opposed in all of the Mn–Mn pairs at 6.27 Å and in none at 7.15 Å. The real crystal's pattern can be another.", "Spin–orbit coupling is added to the collinear state by second variation. In r²SCAN the spin moments within atomic spheres are Mn ±4.45, Cl1 ±0.06 μB. This calculation leaves out the U, so its moments and gap differ from the ground state's. Without spin–orbit coupling, and on a rough k-mesh, the gap is about 3.1 eV.", "The easiest direction comes out as b. Spins along [−0.09 0 1] cost 0.043 meV per magnetic atom more, and along [1 0 0.42], the hardest, 0.119. The barrier between the first two is K = 0.052 MJ/m³. K is less than semilocal functionals usually miss by in an insulator, so which direction is easier isn't settled.", "In meV per magnetic atom, the energy along [−0.09 0 1] less that along b is made of −0.024 from spin–orbit coupling in second variation and +0.067 from the dipolar fields between the atoms (without a sample's shape). Half the change in each element's spin–orbit energy is Zn +0.000, Mn −0.013, Cl −0.011. That splits what two elements cause together equally between them, and would add up to the first part if second order were exact.", "Orbital moments are means over a site's atoms, projected on orthogonalised (Löwdin) atomic orbitals, in second variation, and positive where parallel to the atom's spin.", "The dipolar part is summed over the spin density of the run without spin–orbit coupling. It leaves out each atom's field on itself, taking an atom to be all the points that lie nearest to it. With touching spheres as the atoms, it would be +0.066 meV per magnetic atom, in place of +0.067.", "In its projected form, r²SCAN sees the spin density only along the direction that is being tested, so a tilt of the spins away from that direction has no exchange field.", "The finest k-mesh has 320 points, with a smearing of 0.05 eV. The directions are compared by their free energies at that smearing. The PAW data and the cutoff, of 528 eV, are the defaults of the DFT code."]}, "run_times": {"this_property": ["r²SCAN single point (12 atoms, 40 k-points, spin-polarised): 10 s on 4 vCPUs (Intel Xeon).", "NumPy and SciPy, dipolar sum over the spin density: 5 s on 4 vCPUs (Intel Xeon).", "r²SCAN single point with force-theorem magnetic anisotropy, continued from the converged state, 2 runs (12 atoms, 40 k-points, spin-polarised): 34 s and 99 s (320-point k-mesh for the non-self-consistent bands) on 4 vCPUs (Intel Xeon).", "Together these used 9.9 vCPU-minutes."]}}